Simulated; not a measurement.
{"formula": "Ba2Cu2O5", "space_group": "Pna2_1", "property": "band gap under pressure", "method": {"name": "r²SCAN, from cells of slightly less and more volume with the shape and atoms relaxed, at 0 K", "program": "dft", "known_error": "In our tests of r²SCAN on nine mostly stiff crystals without moments, the gap's dE/d ln V was on average 1.0 eV from the measured one and its dE/dP 7 meV per GPa, though a soft crystal's error per GPa can be many times that."}, "notes": ["The remaining notes are on the crystal's structure and ground state.", "In our tests on oxides and fluorides of Cu or Ag that is beyond divalent, the gap in r²SCAN was typically 45 to 65% narrower than HSE06's, which may itself be too wide."], "caution": "Some of these results are doubtful; see the notes after them.", "values": {"gap_slope_with_pressure_meV_per_GPa": null, "gap_slope_with_log_volume_eV": null, "least_direct_gap_slope_with_log_volume_eV": -1.3, "hydrostatic_bulk_modulus_GPa": 37.4}, "structure": {"cell": {"a": 10.596, "b": 4.125, "c": 13.91}, "sites": [["Ba", "4a", 0.0434, 0.1818, 0], ["Ba", "4a", 0.2088, 0.171, 0.3227], ["Cu", "4a", 0.0126, 0.3406, 0.708], ["Cu", "4a", 0.2346, 0.1569, 0.6188], ["O", "4a", 0.044, 0.6642, 0.331], ["O", "4a", 0.0819, 0.3274, 0.5865], ["O", "4a", 0.1255, 0.4425, 0.1624], ["O", "4a", 0.164, 0.1617, 0.7405], ["O", "4a", 0.2085, 0.672, 0.9964]], "relaxed_in": "r²SCAN", "starting_structure": "a calculated one from the Materials Project"}, "ground_state": {"method": "r²SCAN", "program": "dft", "energy_above_hull_meV_per_atom": 28, "band_gap_eV": 1.33, "magnetic_order": "none"}, "notes_on_the_results": {"notes": ["With 2% less and more volume (steps of 0.02 in ln V), and the shape and atoms relaxed, the pressure changes by +0.72 and −0.78 GPa, which is a bulk modulus of 37.4 GPa. Each 1% of volume changes a by 0.72%, b by 0.40% and c by −0.12%.", "The r²SCAN gap changes by +24 meV when squeezed and by −33 meV when stretched. Those make no single slope, as the bottom of the conduction bands moves to another k-point when stretched. The squeezed side alone gives a dE/d ln V of −1.19 eV and the stretched side −1.63, and neither counts as a result.", "The least direct gap changes by +24 meV when squeezed and by −28 meV when stretched, so its dE/d ln V is −1.30 eV and its dE/dP is 34.8 meV per GPa.", "The remaining notes are on the crystal's structure and ground state.", "Learned potentials relaxed some other structures of this formula and put them higher, and DFT didn't calculate them, so one may still be lower."]}, "run_times": {"this_property": ["r²SCAN relaxation in a fixed cell, 6 runs (36 atoms, 72 k-points): from 49 s (3 steps) to 1.8 min (5 steps) on 16 vCPUs (AMD EPYC), summing to 8.0 min.", "r²SCAN single point with band energies, 3 runs (36 atoms, 20 k-points, bands at 26 k-points): 29 to 39 s each on 16 vCPUs (AMD EPYC), summing to 99 s.", "Together these used 2.6 vCPU-hours."]}}